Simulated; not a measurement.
{"formula": "Ba4AgAuO6", "space_group": "Cmcm", "property": "point defect", "of": {"defect": "Au vacancy"}, "method": {"name": "r²SCAN supercell at one k-point, searched from several starting structures in PBEsol, corrected for its size, and set against HSE06's band edges", "program": "VASP 6.6.1, with our DFT code for the band edges and the permittivity, and pydefect 0.10.1 for the correction"}, "notes": ["Charges from +3 to −3 were calculated, in a supercell of 72 atoms whose images lie 10.9 Å apart. There, at one mean-value k-point, away from Γ, VASP relaxed 42 defect structures with PBEsol, and then, with r²SCAN, the best at each charge that the defect held. A relaxation stops, often at its first step in the second functional, once it is predicted to gain under 4 meV more in the first or 8 meV in the second, and that gain is counted. One that runs out of steps may have up to 50 meV left. The size correction (after Kumagai and Oba) uses a static permittivity of 12 to 20 by axis.", "The remaining notes are on the crystal's structure and ground state.", "r²SCAN puts Cu's and Ag's filled d levels too high, so such a compound's gap is typically 0.8 to 1.5 eV too narrow, and can close."], "caution": "Some of these results are doubtful; see the notes after them.", "values": {"host_band_gap_eV": 3.06, "stable_charges": [2, 1, 0, -1, -2, -3], "transition_levels": [{"charges": "+2/+1", "above_valence_band_eV": 0.28, "below_conduction_band_eV": 2.78}, {"charges": "+1/0", "above_valence_band_eV": 0.44, "below_conduction_band_eV": 2.62}, {"charges": "0/-1", "above_valence_band_eV": 0.96, "below_conduction_band_eV": 2.1}, {"charges": "-1/-2", "above_valence_band_eV": 1.5, "below_conduction_band_eV": 1.56}, {"charges": "-2/-3", "above_valence_band_eV": 1.64, "below_conduction_band_eV": 1.43}], "formation_energy_with_fermi_level_at_valence_band_top_eV": {"+3": 2.37, "+2": 1.78, "+1": 2.07, "0": 2.51, "-1": 3.47, "-2": 4.97, "-3": 6.61}, "formation_energy_with_fermi_level_in_mid_gap_eV": 1.91, "growth_for_these_energies": {"favours_the_defect": "most", "chemical_potentials_from_elements_at_0_K_eV": {"Au": -0.66}, "in_equilibrium_with": ["O₂ gas at 1000 K and 1 bar", "solid Ba₂AgO₃ (structure by analogy)", "solid Ba₉Au₂O₁₂ from the Materials Project"]}, "opposite_growth": {"chemical_potentials_from_elements_at_0_K_eV": {"Au": -0.12}, "in_equilibrium_with": ["solid Ag₄Au₃ from Alexandria", "solid Ba₂AuO₃ (structure by analogy)"], "adds_to_formation_energy_eV": 0.54}, "unpaired_electrons": {"+2": 1, "+1": 0, "0": 1, "-1": 2, "-2": 1, "-3": 0}, "capture_of_a_carrier": {"charge_before": -1, "captures": "electron", "zero_phonon_line_eV": 1.56, "relaxation_energy_eV": 0.39, "mean_phonon_energy_meV": 41, "huang_rhys_factor": 9.6, "classical_barrier_to_nonradiative_capture_eV": 0.87, "emission_peak_if_radiative_eV": 1.16, "emission_width_at_300_K_eV": 0.37}}, "structure": {"cell": {"a": 13.258, "b": 5.807, "c": 11.431}, "sites": [["Ag", "4c", 0, 0.4052, 0.25], ["Ba", "8e", 0.3536, 0, 0], ["Ba", "8g", 0.1457, 0.9338, 0.25], ["Au", "4a", 0, 0, 0], ["O", "8e", 0.1538, 0, 0], ["O", "8f", 0, 0.27, 0.6089], ["O", "8g", 0.1598, 0.4022, 0.25]], "relaxed_in": "r²SCAN", "starting_structure": "a measured one from the Crystallography Open Database"}, "ground_state": {"method": "r²SCAN", "program": "our DFT code", "energy_above_hull_meV_per_atom": 0, "magnetic_order": "none"}, "notes_on_the_results": {"notes": ["Aligned by the mean electrostatic potential, HSE06's valence-band top lies 0.54 eV below r²SCAN's, and its conduction-band bottom 0.34 eV above r²SCAN's, whose gap is 2.18 eV with the supercell's settings. These values leave out spin–orbit coupling, which hardly changes the ground state's gap. Unless it is said below, a deep level stays put while those edges move, so its depth changes by that edge's shift.", "At a charge of −3, its 4 nearest O (at first 2.00 to 2.04 Å away) move by 0.1 to 0.4 Å outwards. At a charge of −2, with one unpaired electron and 49% of the atoms' spin on one O and one Ag, its 4 nearest O (at first 2.00 to 2.04 Å away) move about 0.25 Å outwards. At a charge of −1, with two unpaired electrons and 69% of the atoms' spin on two O and two Ag, its 4 nearest O (at first 2.00 to 2.04 Å away) move about 0.25 Å outwards. At a charge of 0, with one unpaired electron and 71% of the atoms' spin on one O and one Ag, one O atom nearby moves 1.6 Å, and then has 1 O at 1.50 Å. At a charge of +1, one O atom nearby moves 2.1 Å, into the empty site, and then has 2 O at 1.50 Å.", "At a charge of +3 it or the atoms near it can rearrange, but the best such structure that was found misses being stable by 0.59 eV where it comes nearest: one O atom nearby moves 1.5 Å towards the site, and then has 2 O at 1.41 to 1.68 Å, while one other O atom moves 1.5 Å towards the site, and 4 atoms have between them formed 2 O–O bonds of 1.41 Å.", "At a charge of −1 the defect can capture an electron from the conduction-band bottom, which frees 1.56 eV. The atoms then move, by 1.8 amu^½ Å in mass-weighted distance, and give 0.39 eV to phonons, so the emission peaks at 1.16 eV. Of that relaxation, 0.20 eV is the correction for the cell's size, mostly for the ions' polarisation beyond it. The motion and its forces are only those within the cell. By the forces that set off that motion, the phonons' mean energy is 41 meV, and so the Huang–Rhys factor is 9.6. That makes the band 0.30 eV wide at half its height in the cold, and 0.37 eV at 300 K. The two states' parabolas cross 0.87 eV up, which is the classical barrier to capture without light. Any error in HSE06's gap passes into these energies. Stiff modes rule the phonons' mean energy, so the Huang–Rhys factor is a lower bound. The electron is taken from its band's edge, though by this method it first traps itself in this crystal, by 0.78 eV, which would lower the zero-phonon line by as much. In our tests in GaN, this method's emission peaks were 0.15 to 0.9 eV too low.", "At a charge of −1 or above, the vacancy's holes can bond the anions around it in many ways. So further starting structures brought those anions together, or moved one towards the empty site. The most promising new structures, if any, were also relaxed in r²SCAN, and count where it finds them clearly lower. A still lower one isn't ruled out. That near the valence-band top, and at so high a charge, (+2/+1) may not lie in the gap at all, given the error of the correction for the cell's size.", "O₂ is taken as no richer than at 1000 K and 1 bar, and all else is at 0 K. With the Fermi level less than 0.86 eV below the conduction-band bottom its energy is below zero, so it would form until it had pushed the Fermi level back.", "The size correction reaches 1.6 eV, so the energy at a charge of −3 is less sure. The level (+2/+1) lies inside r²SCAN's own valence band, and would leave the gap if it moved with that edge to HSE06's. The level (+1/0) lies inside r²SCAN's own valence band, and would leave the gap if it moved with that edge to HSE06's. The charges +1 and −2 are stable by 0.08 eV at most, which is within this method's error, so they may not all be stable. Its structure at a charge of +2 isn't described here, and may differ by bonds that are broken or made. Each charge's spin was chosen at a k-point that splits degenerate levels, and in PBEsol unless another came close there, so a higher one may be the true one. Only the nearest neighbours are listed, so longer bonds may be left out. HSE06 often makes so wide a gap too narrow, by a few tenths of an eV or, in the widest, by over 2 eV, so levels may lie further from one edge or both than is given, and one just inside the true gap may be missed. The edges' error also passes into the formation energies of charged states, and of those with a shallow or localised carrier."], "on_the_method": {"known_error": "This sort of defect wasn't checked systematically, but donors' levels deeper than 0.1 eV were 0.4 eV from measured ones on average, and anion vacancies' 0.6 eV; formation energies were 0.5 eV off for Schottky and Frenkel pairs, nearly all in halides, and a like calculation of neutral oxygen vacancies was 0.8 eV off."}}, "run_times": {"this_property": ["Our DFT code, r²SCAN single point (24 atoms, 24 k-points): 23 s on 4 vCPUs (AMD EPYC).", "Our DFT code, HSE06 single point with band energies (24 atoms, 24 k-points, bands at 5 k-points): 4.9 min on 16 vCPUs (AMD EPYC).", "Our DFT code, r²SCAN single point with band energies (24 atoms, 75 k-points, bands at 4 k-points): 11 s on 16 vCPUs (AMD EPYC).", "Our DFT code, r²SCAN DFPT Γ-point phonons, permittivity and Born charges with their ground state (24 atoms, 40 k-points, further k-points of its own for the field's response): 8.4 min on 16 vCPUs (Intel Xeon).", "pydefect, finite-size charge corrections, 56 runs: 2 to 4 s each on 4 vCPUs, summing to 2.3 min.", "Its runs, timed or not, include those on the perfect crystal, and any on an element, but not those behind its hull of competing phases."]}}